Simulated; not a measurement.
{"formula": "ScNbMo4", "space_group": "F-43m", "property": "plasma frequency and Fermi velocity", "method": {"name": "r²SCAN", "program": "The DFT code and BoltzTraP2 26.3.1", "known_error": "In our tests on 28 metals, its plasma frequencies missed the measured ones by 13% in the median and were mostly too high, most of all in the magnets Fe and FeSn, at 1.7 and 2.6 times the measured."}, "notes": ["BoltzTraP2 interpolated the bands from 73 irreducible k-points. The sums over the Fermi surface are at 300 K, without spin–orbit coupling. The plasma frequency is Drude's, unscreened. All electrons are taken to have one mean free path λ, which isn't calculated. Correlations that make electrons heavier are left out."], "values": {"plasma_frequency_eV": 4.81, "rms_fermi_velocity_1e5_m_per_s": 5.9, "resistivity_times_mean_free_path_1e-16_ohm_m2": 13.8}, "structure": {"cell": {"a": 7.491}, "sites": [["Sc", "4a", 0, 0, 0], ["Nb", "4c", 0.25, 0.25, 0.25], ["Mo", "16e", 0.6249, 0.6249, 0.6249]], "relaxed_in": "r²SCAN", "starting_structure": "a calculated one from the Alexandria database"}, "ground_state": {"method": "r²SCAN", "program": "dft", "energy_above_hull_meV_per_atom": 54, "magnetic_order": "none"}, "notes_on_the_results": {"notes": ["On their own k-mesh, these sums have 0.45 states per eV and atom at the Fermi level."]}, "run_times": {"this_property": ["r²SCAN single point with band energies, 3 runs (6 atoms, 432 k-points): from 8 s (bands at 35 k-points) to 26 s (bands at 320 k-points) on 4 vCPUs (AMD EPYC), summing to 43 s.", "BoltzTraP2, band interpolation and Boltzmann transport, 2 runs (6 atoms, 6 bands): 19 s (35 irreducible k-points) and 20 s (73 irreducible k-points) on 4 vCPUs (Intel Xeon).", "Together these used 5.5 vCPU-minutes."]}}